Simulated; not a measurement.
{"formula": "La3Pt5Al6", "space_group": "Pmmn", "property": "Bader charges", "method": {"name": "r²SCAN, with Bader's analysis of the density", "program": "our DFT code", "known_error": "In our tests on over 100 crystals, our DFT code's and VASP's mean charges of an element differed by 0.01 e in the median, and by about 0.3 e at most, in perchlorates, where our DFT code's match a calculation with all the electrons."}, "notes": ["Sites are numbered by element in the order of the structure's list, and are given only where an element's atoms differ by 0.05 e or more.", "A Bader charge is not an oxidation state: in a salt it's usually smaller, and in an alloy it also counts how the atoms share the space.", "Our own script averages the atoms' charges, and gives any maximum of the density on a bond between two like atoms of a non-metal or metalloid to those atoms.", "Electrons between the atoms, as in an electride, count as an atom's unless the density has a maximum there.", "The values leave out spin–orbit coupling."], "structure": {"origin_choice": 2, "cell": {"a": 4.308, "b": 12.975, "c": 9.692}, "sites": [["La", "2a", 0.25, 0.25, 0.239], ["La", "4e", 0.25, 0.5524, 0.2538], ["Pt", "2a", 0.25, 0.25, 0.6961], ["Pt", "4e", 0.25, 0.1352, 0.9617], ["Pt", "4e", 0.25, 0.5937, 0.6264], ["Al", "2b", 0.25, 0.75, 0.0739], ["Al", "2b", 0.25, 0.75, 0.4619], ["Al", "4e", 0.25, 0.0988, 0.5174], ["Al", "4e", 0.25, 0.5669, 0.921]], "relaxed_in": "r²SCAN", "starting_structure": "a calculated one from the Alexandria database"}, "values": {"mean_charges_e": {"La": 1.51, "Pt": -2.81, "Al": 1.59}, "charges_of_unlike_sites_e": {"La1": 1.63, "La2": 1.44, "Pt1": -2.53, "Pt2": -2.79, "Pt3": -2.98, "Al1": 1.53, "Al2": 1.78, "Al3": 1.63, "Al4": 1.49}, "mean_basin_volumes_Å3": {"La": 20.5, "Pt": 31.3, "Al": 8.8}}, "ground_state": {"method": "r²SCAN", "program": "our DFT code", "energy_above_hull_meV_per_atom": 61, "magnetic_order": "none"}, "run_times": {"this_property": ["Our DFT code, r²SCAN single point with Bader charges (28 atoms, 162 k-points): 33 s on 16 vCPUs (Intel Xeon)."]}}